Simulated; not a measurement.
{"material": "amorphous Ta₆₄Ti₃₆ oxide", "family": "optical oxide films and glasses", "design": {"base": "Ti", "second": "Ta", "second_percent": 64, "third": null, "third_percent": 0, "fourth": null, "fourth_percent": 0}, "nominal_atomic_percent": {"O": 69.88, "Ta": 19.28, "Ti": 10.84}, "method": "One cell of this glass, which learned potentials quenched from the melt and DFT then relaxed. One cell's values scatter about the glass's. Springs kept the hot anions from pairing. So fast a quench leaves more disorder than a real glass has, and the composition may really crystallise or unmix. VASP then calculated the cells in r²SCAN+rVV10 at one k-point, without spin. A cell counts as relaxed if no force is over 0.15 eV/Å. A learned potential proposes how the ions follow a strain or a field, and directions in which it slides are pinned. That can leave one cell's modulus a fifth too high. The moduli are Voigt's averages, an upper bound. Neighbours are counted within 1.32 times the cation's usual distance to its three nearest anions, and their means are over the cations. The mean bond length averages each kind of bond's median. The formation energy is from the elements' crystals and molecules, whose runs had their own cutoff and k-meshes, with no correction. The electrons' responses are plain r²SCAN's. The spectrum is of independent electrons on a finer mesh, with the empty bands raised by HSE06's shift. Tauc's line is fitted where α is 30,000 to 200,000 per cm, and no gap is given where it ends well below the cells' lowest transitions. The index is at 633 nm, from ε∞ in a finite field, with that spectrum's dispersion.", "check_against_measurements": {"summary": "Against measurements on dense films and bulk glasses of oxides and oxynitrides, this method's mean error, and its root-mean-square error in a change, were: density 1% low and 5% (45 cases); Young's modulus 18% low and 21% (29 cases); index 1% high and 3% (34 cases); dielectric constant κ 3% low and 37% (76 cases); Tauc gap 13% low and 23% (31 cases, and 1 with no value). Over amorphous materials of all sorts, they were 1% high and 2% for 50 bond lengths, and 1% high and 13% for 53 coordination numbers. No formation energy or thermal conductivity was compared.", "properties": {"density": {"bar": "met", "least_change_taken_as_resolved": "12%"}, "Young's modulus": {"bar": "missed, with an error in a change of 21% (23% among films), against a bar of 11% and 64% for predicting no change", "least_change_taken_as_resolved": "26%"}, "refractive index": {"bar": "missed, with an error in a change of 4.1% among films, against a bar of 3.5% and 19% for predicting no change", "least_change_taken_as_resolved": "7%"}, "dielectric constant κ": {"bar": "missed, with an error in a change of 37% (45% among films), against a bar of 15% and 90% for predicting no change", "least_change_taken_as_resolved": "57%"}, "Tauc gap": {"bar": "missed, with an error in a change of 23%, against a bar of 9% and 39% for predicting no change", "least_change_taken_as_resolved": "26%"}, "mean bond length": {"bar": "missed, with an error in a change of 2.7% among films, against a bar of 2% and 22% for predicting no change", "least_change_taken_as_resolved": "4%"}, "mean coordination number": {"bar": "missed, with an error in a change of 13% (15% among films), against a bar of 10% and 69% for predicting no change", "least_change_taken_as_resolved": "17%"}}}, "atoms_in_the_cell": {"O": 72, "Ta": 20, "Ti": 11}, "density_g_per_cm3": 6.509, "youngs_modulus_gpa": 104.214, "mean_coordination": 5.677, "mean_bond_length_angstrom": 1.952, "formation_energy_ev_per_atom": -3.11, "bulk_modulus_gpa": 78.601, "shear_modulus_gpa": 40.739, "failures": [], "structure_from_the_learned_potential": {"cubic_cell_side_angstrom": 11.13, "positions_angstrom": {"O": [[4.405, 3.938, 3.592], [0.192, 2.894, 9.12], [6.095, 8.885, 4.098], [2.616, 9.504, 2.283], [6.717, 8.109, 9.157], [2.796, 5.806, 3.324], [8.178, 10.255, 8.753], [10.644, 4.537, 6.595], [1.562, 8.014, 4.343], [0.434, 3.505, 4.271], [3.574, 5.893, 9.225], [8.429, 7.591, 3.444], [1.35, 5.73, 8.19], [11.123, 7.719, 6.649], [5.62, 10.852, 7.773], [0.163, 6.262, 10.534], [4.128, 4.991, 1.116], [8.444, 7.846, 0.537], [10.324, 9.619, 4.734], [7.774, 5.243, 10.873], [7.878, 0.9, 6.516], [7.793, 2.827, 10.877], [5.955, 6.136, 4.195], [2.654, 2.016, 3.832], [1.485, 3.942, 2.031], [8.433, 6.355, 5.725], [10.197, 3.61, 0.305], [3.21, 0.459, 8.249], [0.933, 0.017, 8.919], [9.356, 6.153, 8.336], [6.864, 2.413, 4.273], [6.221, 5.67, 9.246], [1.905, 9.52, 6.938], [1.631, 10.667, 4.637], [8.988, 3.094, 2.573], [8.538, 3.71, 8.612], [5.098, 1.855, 6.074], [4.316, 5.848, 6.92], [6.115, 7.687, 6.753], [7.905, 9.254, 6.186], [5.088, 3.395, 10.264], [9.493, 5.499, 1.678], [6.672, 1.056, 2.241], [6.904, 4.393, 6.749], [6.266, 2.4, 8.254], [10.257, 10.691, 7.104], [2.391, 4.465, 5.692], [2.416, 7.46, 0.575], [10.173, 8.614, 9.087], [5.558, 9.662, 1.363], [6.538, 3.917, 1.965], [4.492, 0.058, 3.598], [1.169, 0.62, 1.955], [0.456, 6.552, 2.116], [9.494, 1.045, 9.722], [4.12, 8.607, 8.257], [9.315, 0.47, 1.812], [10.84, 10.278, 10.899], [3.184, 3.032, 7.927], [4.171, 2.211, 1.534], [1.572, 8.103, 9.189], [3.27, 9.823, 10.551], [4.96, 7.578, 10.68], [10.701, 8.916, 2.183], [0.828, 1.989, 6.774], [8.841, 3.2, 5.861], [7.818, 10.766, 3.95], [4.128, 7.543, 2.387], [6.298, 6.544, 1.505], [1.952, 4.676, 10.884], [9.748, 1.232, 4.603], [2.46, 2.161, 10.324]], "Ta": [[3.558, 3.365, 0.183], [10.86, 10.651, 1.506], [2.171, 7.518, 2.647], [6.97, 7.395, 4.976], [10.117, 10.498, 9.009], [9.519, 7.377, 2.022], [2.615, 9.695, 8.665], [0.332, 4.937, 0.882], [6.97, 2.549, 6.245], [2.546, 0.175, 3.263], [6.852, 6.925, 10.94], [8.812, 4.957, 6.909], [10.998, 7.058, 8.355], [8.402, 1.484, 3.22], [2.3, 3.886, 3.872], [6.832, 9.455, 7.808], [1.658, 1.824, 8.534], [5.015, 6.893, 8.336], [9.061, 10.709, 5.596], [6.046, 10.404, 2.985]], "Ti": [[4.804, 5.781, 2.581], [10.769, 2.908, 5.723], [4.028, 8.741, 0.631], [2.087, 6.479, 10.164], [9.647, 2.792, 9.801], [4.758, 1.444, 7.738], [2.839, 4.852, 7.403], [5.522, 2.721, 2.785], [0.765, 9.082, 5.564], [6.793, 3.808, 9.594], [8.249, 4.024, 1.133]]}}, "structure_relaxed_by_dft": {"cubic_cell_side_angstrom": 11.056, "positions_angstrom": {"O": [[4.372, 4.024, 3.578], [0.126, 2.875, 9.02], [6.054, 8.821, 4.04], [2.179, 9.633, 2.167], [6.731, 8.034, 9.132], [2.751, 5.875, 3.28], [8.166, 10.211, 8.679], [10.569, 4.485, 6.533], [1.568, 8.013, 4.37], [0.388, 3.602, 4.087], [3.484, 5.877, 9.103], [8.405, 7.578, 3.405], [1.23, 5.713, 8.2], [10.99, 7.767, 6.65], [5.596, 10.765, 7.726], [0.091, 6.211, 10.564], [4.073, 5.016, 1.123], [8.426, 7.745, 0.524], [10.256, 9.584, 4.627], [7.668, 5.158, 10.843], [7.851, 0.907, 6.517], [7.702, 2.741, 10.822], [5.909, 6.129, 4.127], [2.697, 2.161, 4.118], [1.715, 3.799, 1.879], [8.41, 6.287, 5.649], [10.112, 3.529, 0.294], [3.178, 0.505, 8.198], [0.936, 0.035, 8.794], [9.207, 6.115, 8.278], [6.782, 2.311, 4.196], [6.152, 5.583, 9.162], [1.988, 9.491, 6.842], [1.572, 10.726, 4.593], [8.934, 2.929, 2.53], [8.441, 3.62, 8.537], [5.038, 1.794, 6.007], [4.266, 5.803, 6.832], [6.109, 7.606, 6.716], [7.884, 9.16, 6.14], [4.983, 3.372, 10.332], [9.378, 5.381, 1.714], [6.779, 0.941, 2.104], [6.813, 4.355, 6.619], [6.172, 2.413, 8.21], [10.236, 10.518, 7.096], [2.236, 4.617, 5.66], [2.315, 7.453, 0.541], [10.016, 8.524, 9.201], [5.565, 9.552, 1.264], [6.499, 3.914, 1.984], [4.449, 0.024, 3.509], [1.287, 0.924, 1.957], [0.447, 6.257, 2.231], [9.476, 0.941, 9.858], [4.12, 8.565, 8.191], [9.674, 0.101, 1.952], [0.053, 10.154, 10.839], [3.082, 3.103, 7.847], [4.072, 2.142, 1.686], [1.516, 8.099, 9.095], [3.263, 9.78, 10.479], [4.875, 7.48, 10.505], [10.958, 8.557, 2.111], [0.786, 1.993, 6.654], [8.761, 3.19, 5.731], [7.736, 10.693, 3.985], [3.924, 7.715, 2.373], [6.155, 6.62, 1.484], [1.909, 4.657, 10.742], [9.718, 1.208, 4.576], [2.413, 2.16, 10.258]], "Ta": [[3.391, 3.313, 0.337], [0.319, 10.378, 1.53], [1.952, 7.58, 2.596], [6.965, 7.357, 4.926], [10.118, 10.398, 9.042], [9.501, 7.249, 1.999], [2.617, 9.662, 8.609], [0.339, 4.823, 0.878], [6.908, 2.513, 6.122], [2.552, 0.474, 3.328], [6.824, 6.861, 10.847], [8.717, 4.883, 6.86], [10.84, 7.044, 8.32], [8.535, 1.192, 2.99], [2.265, 4.027, 3.875], [6.83, 9.372, 7.766], [1.613, 1.864, 8.416], [4.989, 6.838, 8.255], [9.046, 10.661, 5.599], [6.016, 10.313, 2.902]], "Ti": [[4.686, 5.879, 2.559], [10.676, 2.922, 5.564], [4.045, 8.628, 0.568], [2.017, 6.46, 10.078], [9.524, 2.714, 9.746], [4.751, 1.376, 7.682], [2.766, 4.895, 7.386], [5.484, 2.762, 2.865], [0.759, 9.121, 5.546], [6.633, 3.717, 9.592], [8.173, 3.925, 1.172]]}}, "run_times": ["melt and quench on the learned potential PET-MAD-S 1.6 (with VASP's single points, to correct its pressure), 5 runs (103 atoms): 6,076 to 8,350 s each on 4 vCPUs (AMD EPYC, Intel Xeon).", "r²SCAN+rVV10 relaxation in VASP, 6 runs (96 to 103 atoms): 1,388 to 2,783 s each on 16 vCPUs (AMD EPYC).", "r²SCAN response to a field in VASP, 4 runs (96 to 103 atoms): 1,227 to 3,080 s each on 16 vCPUs (AMD EPYC, Intel Xeon).", "r²SCAN+rVV10 force constants in VASP, 4 runs (96 to 103 atoms): 779 to 1,209 s each on 16 vCPUs (AMD EPYC).", "r²SCAN+rVV10 elastic constants in VASP, 6 runs (96 to 103 atoms): 949 to 2,578 s each on 16 vCPUs (AMD EPYC, Intel Xeon).", "HSE06 levels in VASP, 4 runs (96 to 103 atoms): 180 to 357 s each on 16 vCPUs (AMD EPYC, Intel Xeon).", "r²SCAN optical spectrum in VASP, 4 runs (96 to 103 atoms): 588 to 866 s each on 16 vCPUs (AMD EPYC, Intel Xeon).", "r²SCAN response to a field in VASP (again, by damped steps, as the Born charges had missed their sum rule) (103 atoms): 3,662 s on 16 vCPUs (AMD EPYC).", "melt and quench on the learned potential PET-MAD-S 1.6 (96 atoms): 4,130 s on 4 vCPUs (Intel Xeon)."]}